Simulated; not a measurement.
{"formula": "Pr21Fe8C12Bi7", "space_group": "Fm-3m", "property": "electric field gradients and quadrupole couplings", "method": {"name": "r²SCAN", "program": "our DFT code", "known_error": "In our tests on 74 crystals, none a known magnet or with a U, 83 quadrupole couplings lay typically 10% from the measured ones, but small ones can be far off, and in four salts with nearly degenerate d orbitals Fe's Mössbauer splittings were mostly 1.6 to 3 times too large."}, "notes": ["The gradients are for atoms at rest. Vzz is the tensor's principal value of largest size. A coupling is the size of eQVzz/h, for the isotope's tabulated quadrupole moment Q (Stone, IAEA, INDC(NDS)-0833, 2021, and for Bi arXiv:2503.19488). A site's number counts its element's sites in the structure's order. The gradients are calculated with harder PAW data than usual, which can change the gradients at elements other than Bi by about a tenth.", "Spin–orbit coupling is left out, which can move the gradients at and beside Bi. In our tests it moved some heavy elements' by next to nothing, and Bi's in Bi₂Se₃ by over half.", "In our tests on five metals of lanthanides with 4f in the core, each relaxed in both codes, our DFT code's and VASP's gradients at atoms other than the lanthanide and Pt differed by up to a quarter, and small ones and their asymmetries by more.", "Any hyperfine field from the 4f moments of Pr is left out.", "The remaining notes are on the crystal's structure and ground state.", "Pr is calculated as trivalent, with its 4f electrons held in the core, so their moment and levels are left out. Its PAW file is pslibrary's, regenerated with an added f projector that was set by agreement with VASP.", "r²SCAN can give a metal moments that are too large, or that the real one lacks, and can choose the wrong order."], "caution": "Some of these results are doubtful; see the notes after them.", "values": {"sites": {"Pr1": {"Vzz_1e21_V_per_m2": null}, "Pr2": {"Vzz_1e21_V_per_m2": null}, "Pr3": {"Vzz_1e21_V_per_m2": null}, "Fe": {"Vzz_1e21_V_per_m2": 3.77, "asymmetry": 0.25}, "C": {"Vzz_1e21_V_per_m2": 1.3, "asymmetry": 0.75}, "Bi1": {"Vzz_1e21_V_per_m2": 1.38, "asymmetry": 0.0, "Vzz_axis": "along ⟨100⟩", "isotope": "209Bi", "quadrupole_coupling_size_MHz": 14.1, "highest_NQR_line_MHz": 2.35}, "Bi2": {"Vzz_1e21_V_per_m2": 4.96, "asymmetry": 0.0, "Vzz_axis": "along ⟨100⟩ (towards a neighbouring Pr)", "isotope": "209Bi", "quadrupole_coupling_size_MHz": 50.6, "highest_NQR_line_MHz": 8.44}}}, "structure": {"cell": {"a": 16.413}, "sites": [["Pr", "4a", 0, 0, 0], ["Pr", "32f", 0.138, 0.138, 0.138], ["Pr", "48i", 0.5, 0.171, 0.171], ["Fe", "32f", 0.3063, 0.3063, 0.3063], ["C", "48g", 0.1077, 0.25, 0.25], ["Bi", "4b", 0.5, 0.5, 0.5], ["Bi", "24e", 0.2085, 0, 0]], "relaxed_in": "r²SCAN", "starting_structure": "a measured one from the Crystallography Open Database"}, "ground_state": {"method": "r²SCAN", "program": "our DFT code", "energy_above_hull_meV_per_atom": 0, "magnetic_order_without_4f_moments": "antiferromagnetic"}, "notes_on_the_results": {"notes": ["In 10²¹ V/m², Vzz comes out as −0.01 (asymmetry 0.00) at Pr1, −7.02 (asymmetry 0.04) at Pr2 and −11.1 (asymmetry 0.78) at Pr3. That isn't given as a value, since the 4f electrons are frozen as a round shell, which leaves out their own gradient.", "By Löwdin's projections, Bi1's p orbital along the axis of Vzz holds 1.35 electrons, and the two across it 1.36 each on average; Bi2's p orbital along the axis of Vzz holds 1.32 electrons, and the two across it 1.31 each on average. These counts move charge from anions to cations, so they compare only between sites with like neighbours, and to about 0.03 electron. In our tests an imbalance of under 0.2 electron followed the gradient poorly.", "The structure's symmetry would allow no gradient at Bi1, but the magnetic order, or a distortion too slight to be shown, breaks that symmetry.", "At Fe and C, a coarser mesh of k-points may change the gradient by up to a quarter, or by 0.04 × 10²¹ V/m² where it is small.", "The gradients are those of the magnetic state, whose order, uneven filling of the orbitals or slight distortion can give a site a gradient or an asymmetry that the structure's symmetry forbids. Where it makes a site's atoms differ, the largest is given. Vzz runs from +2.20 to +4.96 at Bi2 and from −1.15 to +1.30 at C. An NQR line leaves out the hyperfine field of that order, which would split it.", "The remaining notes are on the crystal's structure and ground state.", "In its magnetic order, a distortion strains the crystal by up to 0.2% and shifts atoms by up to 0.01 Å, which is averaged out in the structure that is given."]}, "run_times": {"this_property": ["Our DFT code, r²SCAN single point with electric field gradients, 2 runs (48 atoms, spin-polarised, 800 eV cutoff): 17 min (75 k-points) and 23 min (5×5×5 k-mesh) on 16 vCPUs (Intel Xeon).", "Our DFT code, r²SCAN single point (48 atoms, 5×5×5 k-mesh, spin-polarised): 10 min on 16 vCPUs (Intel Xeon).", "Together these used 14 vCPU-hours."]}}